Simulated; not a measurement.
{"formula": "MgZn2S3", "space_group": "Imm2", "property": "lattice thermal conductivity", "of": {"temperature_K": 600}, "method": {"name": "the phonons' Boltzmann equation with three-phonon, four-phonon and isotope scattering, and wave-like tunnelling between branches, on forces from r²SCAN", "program": "The DFT code, phono3py 4.13 and FourPhonon 1.3, with our own scripts for the force constants", "known_error": "In our test of r²SCAN near 300 K on 44 crystals that are bonded in three dimensions, it lay typically 13% above single crystals' measured values and 50% above polycrystals', and one in ten was off by a factor of 2."}, "notes": ["Mg and Zn are ordered here on sites with like surroundings, over which a real sample may mix them at random. The conductivity is the ordered model's. Scattering by disorder is left out, so the disordered alloy's may be several times lower, above all where it mixes unlike masses.", "The conductivity is a mean over directions, for the perfect lattice as it is at 0 K, whether or not that survives to this temperature.", "The force constants were fitted to the forces in 244 randomly displaced supercells, with Born charges found by perturbation theory with r²SCAN.", "The strongest bonds set the cubic forces' share, which says little of a loosely held atom.", "The carriers' medians are weighted by the heat that each mode carries, and that of the free path needn't be the product of the other two. These medians follow whichever modes still carry the heat, so more scattering can raise them.", "Branches are counted from the lowest at each wavevector.", "The phonons' mesh has 2,210 wavevectors, and a listed mode's share of the heat is that of all its equivalent wavevectors together. The modes nearest Γ also stand for the longer waves that the mesh misses, so their shares, and those of the lowest frequencies, depend on the mesh. The four-phonon rates are sampled at random, so the lifetime and share of a mode that is scattered mostly that way can be far off.", "Tunnelling between branches is in the conductivity, and is left out of the shares of the heat and of the medians.", "The grains' walls are taken to scatter every phonon. The values by axis within one grain have the bulk crystal's tunnelling.", "An element's sites are numbered in the order in which the structure lists them.", "Wavevectors q are in the reciprocal axes of the conventional cell. After ≡ comes the shortest equivalent one.", "The remaining notes are on the crystal's structure and ground state.", "The gap in r²SCAN is typically 20 to 30% too narrow, by our tests."], "structure": {"cell": {"a": 3.869, "b": 11.63, "c": 5.489}, "sites": [["Mg", "2a", 0, 0, 0], ["Zn", "4d", 0, 0.3315, 0.001], ["S", "2b", 0, 0.5, 0.2335], ["S", "4d", 0, 0.1716, 0.2585]], "relaxed_in": "r²SCAN", "starting_structure": "a calculated one from the Alexandria database"}, "values": {"conductivity_W_per_m_K": 7.6, "conductivity_by_axis_W_per_m_K": {"a": 8.3, "b": 7.2, "c": 7.3}, "isotopically_pure_conductivity_W_per_m_K": 7.7, "conductivity_in_100_nm_grains_W_per_m_K": 4.0, "conductivity_by_axis_within_one_100_nm_grain_W_per_m_K": {"a": 4.8, "b": 3.6, "c": 3.6}, "frequency_below_which_heat_is_carried_in_100_nm_grains_cm-1": {"50%": 62, "90%": 137}, "percent_of_heat_by_the_lowest_three_branches_in_100_nm_grains": 75, "lattice_thermal_diffusivity_mm2_per_s": 3.9, "isochoric_heat_capacity_MJ_per_m3_K": 1.95, "heat_carriers": {"median_free_path_nm": 100, "median_speed_km_per_s": 2.9, "median_lifetime_ps": 31, "percent_of_heat_capacity_that_carries_half_the_heat": 0.67}, "frequency_below_which_heat_is_carried_cm-1": {"50%": 46, "90%": 109}, "percent_of_heat_by_frequency_cm-1": {"0 to 20": 11, "20 to 40": 31, "40 to 60": 28, "60 to 80": 15, "80 to 100": 5, "100 to 120": 3, "120 to 140": 3, "over 140": 5}, "percent_of_heat_by_branch": {"1": 35, "2": 31, "3": 20, "4": 2, "5": 2, "6": 2, "7 to 18": 7}, "modes_that_carry_the_most_heat": [{"branch": 3, "at": "q = (0, 0, 1/13)", "equivalent_wavevectors": 2, "frequency_cm-1": 25, "speed_km_per_s": 5.3, "lifetime_ps": 120, "percent_of_heat": 2.1}, {"branch": 3, "at": "q = (1/17, 0, 0)", "equivalent_wavevectors": 2, "frequency_cm-1": 30, "speed_km_per_s": 5.8, "lifetime_ps": 80, "percent_of_heat": 2.0}, {"branch": 1, "at": "q = (1/17, 1/5, 0)", "equivalent_wavevectors": 4, "frequency_cm-1": 24, "speed_km_per_s": 3.3, "lifetime_ps": 140, "percent_of_heat": 2.0}, {"branch": 3, "at": "q = (0, 1/5, 0)", "equivalent_wavevectors": 2, "frequency_cm-1": 33, "speed_km_per_s": 5.7, "lifetime_ps": 67, "percent_of_heat": 1.9}, {"branch": 3, "at": "q = (1/17, 1/5, 1/13)", "equivalent_wavevectors": 8, "frequency_cm-1": 50, "speed_km_per_s": 5.4, "lifetime_ps": 26, "percent_of_heat": 1.8}, {"branch": 1, "at": "q = (0, 0, 1/13)", "equivalent_wavevectors": 2, "frequency_cm-1": 15, "speed_km_per_s": 3.1, "lifetime_ps": 270, "percent_of_heat": 1.8}, {"branch": 3, "at": "q = (1/17, 0, 1/13)", "equivalent_wavevectors": 4, "frequency_cm-1": 42, "speed_km_per_s": 6.0, "lifetime_ps": 38, "percent_of_heat": 1.7}, {"branch": 2, "at": "q = (1/17, 1/5, 0)", "equivalent_wavevectors": 4, "frequency_cm-1": 27, "speed_km_per_s": 3.2, "lifetime_ps": 120, "percent_of_heat": 1.7}], "heat_capacity_weighted_anharmonic_linewidth_percent_of_frequency": 3.3, "cubic_forces_at_classical_thermal_displacements_percent_of_harmonic": 29, "four_phonon_percent_of_heat_carrying_phonons_scattering": 17, "tunnelling_percent_of_conductivity": 3}, "ground_state": {"method": "r²SCAN", "program": "dft", "energy_above_hull_meV_per_atom": 21, "magnetic_order": "none"}, "notes_on_the_results": {"notes": ["The conductivity would be 21% higher without four-phonon scattering, and 1% lower in the relaxation-time approximation.", "Our own correction for the longest sound waves, which phono3py's mesh samples poorly, gives 12% of the conductivity.", "Tunnelling isn't calculated again for the mean values without four-phonon scattering, with one isotope of each element and in grains, but is held at 0.20 W/(m K).", "By the fitted force constants, the lowest optical mode at Γ is 88 cm⁻¹, moving the atoms mostly along a, with 82% of its kinetic energy on Zn and 18% on S (18% on S2); and the lowest mode of the waves that double the cell, at the zone-boundary point q = (0, 0, 1) ≡ (0, 1, 0), is 53 cm⁻¹, moving the atoms mostly along a, with 71% of its kinetic energy on Zn and 29% on S (29% on S2).", "A separate calculation of its harmonic spectrum, by frozen waves, found no imaginary mode at its own wavevectors."]}, "run_times": {"this_property": ["Drawing of randomly displaced supercells: 2 s on 4 vCPUs (Intel Xeon).", "r²SCAN single point, 240 runs: from 7 s (18 atoms, 12 k-points) to 30 s (30 atoms, 15 k-points) on 4 vCPUs (AMD EPYC), summing to 63 min.", "r²SCAN single point, 8 runs: from 6 s (18 atoms, 48 k-points) to 16 s (30 atoms, 36 k-points) on 16 vCPUs (AMD EPYC), summing to 89 s.", "r²SCAN DFPT permittivity and Born charges with their ground state (6 atoms, 72 k-points, further k-points of its own for the field's response): 30 s on 4 vCPUs (AMD EPYC).", "phono3py and FourPhonon, phonon Boltzmann transport with three-phonon scattering and randomly sampled four-phonon processes, after a fit of force constants to given forces (6 atoms, 2,210 three-phonon q-points): 6.2 min on 16 vCPUs (AMD EPYC).", "Together these used 6.3 vCPU-hours."]}}